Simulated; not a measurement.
{"formula": "SbP5O14", "space_group": "Pnma", "property": "refractive index and optical absorption", "method": {"name": "r²SCAN by independent particles, moved to HSE06's gap, without excitons, local fields, phonons or spin–orbit coupling", "program": "dft", "known_error": "In our tests on 54 crystals with direct gaps over 1.2 eV, it missed the refractive index measured below the gap by 3% on average, while Abbe numbers were about a quarter too high, and absorption near the edge was often only half the measured."}, "notes": ["The onsets share the error of HSE06's gap. In our tests on 19 crystals other than halides to which it gave over 6 eV, HSE06 missed the measured gap, mostly an edge of absorption, by 0.65 eV on average, and was usually too narrow.", "Coordinates of k are in the reciprocal axes of the conventional cell.", "The remaining notes are on the crystal's structure and ground state.", "The gap in r²SCAN is typically 20 to 30% too narrow, by our tests.", "With spin–orbit coupling a gap in r²SCAN is usually too narrow, so it needn't be nearer the real one than the gap without."], "caution": "Some of these results are doubtful; see the notes after them.", "structure": {"cell": {"a": 8.739, "b": 12.884, "c": 9.117}, "sites": [["Sb", "4c", 0.0207, 0.25, 0.083], ["P", "4c", 0.435, 0.25, 0.0056], ["P", "8d", 0.0029, 0.582, 0.2999], ["P", "8d", 0.248, 0.5652, 0.7721], ["O", "4c", 0.2768, 0.25, 0.9492], ["O", "4c", 0.4707, 0.25, 0.165], ["O", "8d", 0.0059, 0.6305, 0.156], ["O", "8d", 0.0296, 0.1536, 0.5641], ["O", "8d", 0.1248, 0.5026, 0.6755], ["O", "8d", 0.1511, 0.1161, 0.1617], ["O", "8d", 0.1559, 0.526, 0.3491], ["O", "8d", 0.1737, 0.6259, 0.8893]], "relaxed_in": "r²SCAN", "starting_structure": "a guess, made by putting other elements into another crystal's structure, and relaxing or resizing it with learned potentials"}, "values": {"refractive_index_at_long_wavelengths": 1.69, "electronic_permittivity": 2.84, "refractive_index_at_589_nm": 1.71, "refractive_index_at_589_nm_by_polarisation": {"along a": 1.7, "along b": 1.7, "along c": 1.71}, "birefringence_at_long_wavelengths": 0.013, "birefringence_at_589_nm": 0.014, "abbe_number": 51, "onset_of_direct_absorption_at_1_per_μm_eV": 6.43, "onset_above_band_gap_eV": 0.1, "onset_of_direct_absorption_at_10_per_μm_eV": 6.43, "direct_absorption_at_589_nm_per_μm": 0, "efficiency_of_an_ideal_solar_cell_0.5_μm_thick_by_direct_absorption_percent": 0.0}, "ground_state": {"method": "r²SCAN", "program": "dft", "energy_above_hull_meV_per_atom": 0, "magnetic_order": "none"}, "notes_on_the_results": {"notes": ["Every transition is moved up by 0.87 eV, which makes the least direct gap 6.43 eV, as in HSE06. The band gap in HSE06 is 6.32 eV, and without phonons nothing is absorbed between the two. The calculated cell is nearly 2 copies of a smaller one, whose bands it folds together, so the least direct gap here may be an indirect gap of that smaller cell.", "The transition across r²SCAN's least direct gap, at a point near k = (0.04, 0.29, 0.44) in this cell's folded zone, is allowed: its Kane energy 2|p|²/m is 1.25 eV, as a mean over polarisations (0.03 along a, 0.50 along b and 3.2 along c). Several states lie at each end, and the Kane energy is summed over those at one end. Another strong transition lies only 0.06 eV higher, and isn't counted.", "Up to 13 eV, the mean ε₂, smoothed by 0.1 eV, has peaks of 1.9 at 6.6 eV, 3.3 at 7.0 eV, 2.0 at 7.7 eV and 3.0 at 12.1 eV.", "Spin–orbit coupling, which is left out, narrows the band gap by 0.14 eV, and may move the onsets by as much.", "The remaining notes are on the crystal's structure and ground state.", "The ground state's band edges weren't searched for again with spin–orbit coupling, so its gap with that may be too wide."]}, "run_times": {"this_property": ["HSE06 single point with band energies (80 atoms, 4 k-points, bands at 6 k-points): 40 s on 32 vCPUs (AMD EPYC).", "r²SCAN single point with independent-particle optics (80 atoms, 24 k-points, 488 bands, k·p interpolation between the k-points): 92 s on 16 vCPUs (AMD EPYC).", "r²SCAN single point with independent-particle optics (80 atoms, 24 k-points, 1 k-point for the optics, 156 empty bands): 90 s on 16 vCPUs (Intel Xeon).", "Together these used 70 vCPU-minutes."]}}